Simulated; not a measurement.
{"formula": "CoMn2O4", "space_group": "P1", "property": "magnetic ground state among collinear orders", "method": {"name": "r²SCAN+U (U = 2.3 eV on Co and 1.7 eV on Mn)", "program": "dft", "known_error": "On oxides and halides with a U in our tests, it told rightly whether a magnet has a net moment or is an antiferromagnet in 158 of 184, missed measured ordered moments by 0.3 μB on average, and gave an order to 10 of 11 that really have none. Its competing phases and elements may have used any of our builds. Put on one zero, their energies agreed within 0.13 meV per atom in nine of ten, but about one magnetic run in fifty ended in another state."}, "notes": ["The moments are spins alone, and a site's is that within a sphere whose radius is about 0.4 of its atom's shortest bond.", "A label such as Co1 counts that element's sites, in the structure's order.", "In our tests on oxides, the gap in r²SCAN with a U missed measured ones by 0.5 eV on average, and was about as often too wide as too narrow."], "caution": "Some of these results are doubtful; see the notes after them.", "values": {"magnetic_order": "antiferromagnetic", "kind_of_order_is_decided_in_this_method": true, "net_moment_μB_per_formula_unit": 0.0, "site_moments_μB": {"Co1": [2.5, -2.5], "Co2": [2.49, -2.49], "Co3": [2.51, -2.51], "Co4": [1.93, -1.93], "Mn1": [3.31, -3.31], "Mn2": [3.34, -3.34], "Mn3": [4.0, -4.0], "Mn4": [3.32, -3.32], "Mn5": [3.31, -3.31], "Mn6": [3.32, -3.32], "Mn7": [3.33, -3.33], "Mn8": [3.35, -3.35], "O1": [0.08, -0.08], "O3": [0.08, -0.08], "O4": [0.08, -0.08], "O5": [0.08, -0.08], "O9": [0.07, -0.07], "O11": [0.04, -0.04], "O12": [0.06, -0.06], "O14": [0.08, -0.08], "O16": [0.03, -0.03]}, "list_of_orders": [{"order": "the ground state's order (spins opposed in all of the Co4–Mn8 pairs at 2.86 Å, all of the Co4–Mn4 pairs at 2.87 Å, all of the Mn5–Mn6 pairs at 2.87 Å, all of the Mn1–Mn4 pairs at 2.87 Å and none of the Mn4–Mn5 pairs at 3.06 Å)", "energy_meV_per_magnetic_atom": -49}, {"order": "spins opposed in all of the Co4–Mn8 pairs at 2.86 Å, all of the Co4–Mn4 pairs at 2.87 Å, all of the Mn5–Mn6 pairs at 2.87 Å, none of the Mn1–Mn4 pairs at 2.87 Å and none of the Mn4–Mn5 pairs at 3.06 Å", "energy_meV_per_magnetic_atom": -47}, {"order": "spins opposed in all of the Co4–Mn8 pairs at 2.86 Å, all of the Co4–Mn4 pairs at 2.87 Å, all of the Mn5–Mn6 pairs at 2.87 Å, all of the Mn1–Mn4 pairs at 2.87 Å and all of the Mn4–Mn5 pairs at 3.06 Å", "energy_meV_per_magnetic_atom": -47}, {"order": "Co opposed to Mn (spins opposed in all of the Co4–Mn8 pairs at 2.86 Å, all of the Co4–Mn4 pairs at 2.87 Å, none of the Mn5–Mn6 pairs at 2.87 Å, none of the Mn1–Mn4 pairs at 2.87 Å and none of the Mn4–Mn5 pairs at 3.06 Å)", "energy_meV_per_magnetic_atom": -40}, {"order": "parallel spins", "energy_meV_per_magnetic_atom": 0}]}, "measured": ["Measured on CoMn2O4 (spinel): saturation moment per atom 0.014 μB (4 K)."], "structure": {"cell": {"a": 6.17, "b": 6.175, "c": 8.097, "alpha": 90.05, "beta": 89.9, "gamma": 82.02}, "sites": [["Co", "1a", 0, 0, 0], ["Co", "1a", 0.0002, 0.4991, 0.2494], ["Co", "1a", 0.5017, 0.4995, 0.5024], ["Co", "1a", 0.752, 0.4966, 0.8781], ["Mn", "1a", 0.2486, -0.0002, 0.3741], ["Mn", "1a", 0.2498, 0.5031, 0.8789], ["Mn", "1a", 0.5014, -0.0014, 0.7525], ["Mn", "1a", 0.5035, 0.748, 0.127], ["Mn", "1a", 0.503, 0.2511, 0.1263], ["Mn", "1a", 0.7518, -0.0006, 0.3748], ["Mn", "1a", 1.0014, 0.7459, 0.6247], ["Mn", "1a", 0.9976, 0.2495, 0.6264], ["O", "1a", 0.0074, 0.2334, 0.3868], ["O", "1a", 0.2284, 0.0053, 0.6116], ["O", "1a", 0.2341, 0.5062, 0.6394], ["O", "1a", 0.2683, 0.4931, 0.1158], ["O", "1a", 0.2686, 0.9913, 0.1367], ["O", "1a", 0.4937, 0.7672, 0.3652], ["O", "1a", 0.5097, 0.7246, 0.8908], ["O", "1a", 0.5091, 0.232, 0.365], ["O", "1a", 0.4984, 0.2744, 0.8912], ["O", "1a", 0.733, 0.005, 0.1366], ["O", "1a", 0.7352, 0.5037, 0.1139], ["O", "1a", 0.7669, 0.4932, 0.6415], ["O", "1a", 0.7734, 0.9936, 0.6113], ["O", "1a", 1.0041, 0.7307, 0.8645], ["O", "1a", 0.9942, 0.7649, 0.386], ["O", "1a", 0.9943, 0.2676, 0.8653]], "relaxed_in": "r²SCAN+U (U = 2.3 eV on Co and 1.7 eV on Mn)", "starting_structure": "a calculated one from the Alexandria database"}, "ground_state": {"method": "r²SCAN+U", "program": "dft", "energy_above_hull_meV_per_atom": 29}, "notes_on_the_results": {"notes": ["By their coarse meshes of k-points, the list's energies can be several meV off.", "The crystal lies 29 meV per atom above another structure of this formula, one from the Materials Project in space group I4_1/amd.", "Spins are opposed in all of the Co4–Mn8 pairs at 2.85 Å and in all of the Co4–Mn4 pairs at 2.85 Å.", "This is the lowest state found from 51 collinear starts. The list's distances and energies, per Co or Mn atom, are from rougher runs with fewer k-points, on the structure relaxed from parallel spins. With the two compared states relaxed and with the full k-points, this state lies 51 meV per Co or Mn atom below parallel spins. The list leaves out further states, from −47 up.", "The electrons with a U may settle in several states, and this is the lowest that a search found in this cell. A run that starts from free atoms' orbitals, with high parallel spins, ends instead in another insulating state. That lies 9 meV per atom above the lowest state that a search of the orbitals finds, with both on a starting guess that a learned potential had relaxed and DFT hadn't."]}}